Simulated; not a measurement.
{"formula": "SrCu2GeS4", "space_group": "P3_221", "property": "surface energy and band edges", "of": {"face": "(1 0 -1 0)", "termination": "S, with S at 0.10 Å and Sr at 0.24 Å beneath it as cut"}, "method": {"name": "r²SCAN on a slab, with HSE06 for the band edges that are marked so", "program": "our DFT code", "known_error": "In our tests on ten faces, ionisation energies were on average 0.4 eV off in HSE06 and 0.8 in r²SCAN, and up to 1.1 and 1.7 too low (MgO), and seven faces' affinities 0.3 and 0.4 eV off on average, and up to 0.9 and 1.2; the surface energy is untested."}, "notes": ["The band edges are the crystal's own, and leave out the face's states in the gap.", "The cut parts a slightly buckled plane of atoms, and a face that ends in the whole plane can have very different values.", "The cut breaks 8.6 Cu–S (2.29 to 2.34 Å), 8.6 Sr–S (3.11 to 3.20 Å) and 2.1 Ge–S (2.23 Å) bonds per nm², for the two new faces together.", "The slab is bare and stoichiometric. A learned potential (PET-OMat) chose its cut and starting positions, from which r²SCAN relaxed it, with its middle held. A reconstruction may have been missed.", "The remaining notes are on the crystal's structure and ground state.", "r²SCAN puts Cu's and Ag's filled d levels too high, so such a compound's gap is typically 0.6 to 1.1 eV too narrow, and can close."], "caution": "Some of these results are doubtful; see the notes after them.", "structure": {"cell": {"a": 6.138, "c": 15.208}, "sites": [["Sr", "3a", 0.4454, 0, "2/3"], ["Cu", "6c", 0.0752, 0.4237, 0.5782], ["Ge", "3b", 0.2854, 0, "1/6"], ["S", "6c", 0.0371, 0.5277, 0.948], ["S", "6c", 0.1022, 0.7674, 0.5022]], "relaxed_in": "r²SCAN", "starting_structure": "a measured one from the Crystallography Open Database", "slab": {"atoms": 72, "thickness_A": 15.9, "surface_cell": {"a": 6.14, "b": 15.21, "gamma": 90.0}}}, "values": {"surface_energy_J_per_m2": 0.69, "ionisation_energy_eV": 4.94, "electron_affinity_eV": 3.42, "ionisation_energy_hse06_eV": 5.55, "electron_affinity_hse06_eV": 3.16, "gap_at_face_eV": 1.1, "filled_surface_states_above_valence_top_eV": 0.29, "empty_surface_states_below_conduction_bottom_eV": 0.14, "tensile_surface_stress_averaged_over_directions_N_per_m": 0.1, "outer_atoms_move_out_from_slab_middle_A": {"S": -0.4}}, "ground_state": {"method": "r²SCAN", "program": "our DFT code", "energy_above_hull_meV_per_atom": 0, "magnetic_order": "none"}, "notes_on_the_results": {"notes": ["Relaxing forms new Cu–S bonds of 2.18 Å in place of severed ones.", "It moves S atoms by up to 1.2 Å, so the values are of a face that has rearranged, and may no longer end as it was cut.", "Another cut of this face gives 0.6 J/m², as the mean of its two sides.", "Another cut of this face gives 0.62 J/m², as the mean of its two sides.", "The remaining notes are on the crystal's structure and ground state.", "The crystal's relaxation began in space group P3_2 with 24 atoms in the primitive cell, and ended within 0.03 Å of the higher symmetry of space group P3_221.", "An estimate puts this formula's other structure higher. It rests on a stored DFT result in ABINIT's r²SCAN, shifted by a fit to the scale of our DFT code's r²SCAN. Only the shift depends on a structure that a learned potential relaxed."]}, "run_times": {"this_property": ["The learned potential PET-OMat, first guess at the structure, which DFT may not use (24 atoms): 10 s on 4 vCPUs (Intel Xeon).", "The learned potential PET-OMat, screening and relaxations of candidate slabs, 5 runs: from 60 s (at most 128 atoms, 1 face) to 5.0 min (at most 128 atoms, 13 faces) on 16 vCPUs (AMD EPYC), summing to 14 min.", "Our DFT code, r²SCAN relaxation in a fixed cell, 10 runs (cell with vacuum): from 27 s (48 atoms, 6 k-points, 5 steps) to 6.3 min (144 atoms, 4 k-points, 8 steps) on 16 vCPUs (AMD EPYC), summing to 18 min.", "Our DFT code, r²SCAN single point, 23 runs: from 17 s (48 atoms, 4 k-points, cell with vacuum) to 6.8 min (144 atoms, 18 k-points, cell with vacuum) on 16 vCPUs (AMD EPYC), summing to 38 min.", "Our DFT code, r²SCAN single point, 4 runs: from 41 s (48 atoms, 2 k-points, cell with vacuum) to 77 s (24 atoms, 48 k-points) on 4 vCPUs (AMD EPYC), summing to 3.8 min.", "Our DFT code, r²SCAN single point with band energies, 5 runs (cell with vacuum): from 2.4 min (72 atoms, 8 k-points, bands at 17 k-points) to 7.6 min (144 atoms, 5 k-points, bands at 11 k-points) on 16 vCPUs (AMD EPYC), summing to 22 min.", "Our DFT code, r²SCAN single point with band energies (24 atoms, 32 k-points, bands at 1 k-point): 26 s on 4 vCPUs (AMD EPYC).", "Our DFT code, HSE06 single point with band energies (24 atoms, 32 k-points, bands at 4 k-points): 3.4 min on 16 vCPUs (Intel Xeon).", "Our DFT code, HSE06 single point, 5 runs (cell with vacuum): from 61 s (48 atoms, 2 k-points) to 9.3 min (96 atoms, 3 k-points) on 16 vCPUs (AMD EPYC), summing to 15 min.", "Together these used 30 vCPU-hours.", "These runs were for 5 cuts of its faces together."]}}